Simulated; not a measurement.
{"material": "I4/mmm Pt₂Si(112) on Fm-3m AcH₂(111)", "family": "joints between two conductors", "design": {"substrate": "AcH2", "film": "Pt2Si", "fit": 1}, "method": "Our DFT code. r²SCAN+rVV10 with PAW at 480 eV and a dipole correction, on two stoichiometric slabs that meet at one interface, in vacuum. Each slab is about 12 Å thick. The learned potential PET-MAD, with D3, thins the strained film, relaxes each slab's far face, and searches the placings of a few stored endings. It moves a magnetic metal, and some other magnets, only as a whole, and those thin as a usual metal does. For up to three pairs of endings, DFT then relaxes up to 6 Å on each side of the interface, with the rest of the film rigid, and the same atoms of each slab alone. The values are those of the pair with the highest work of separation less the cost of its two cuts, which is the potential's less what the bare slabs gain in DFT. The crystals were relaxed once beforehand in VASP's r²SCAN+rVV10, and PET-MAD ranked their faces.", "check_against_measurements": {"summary": "The works were compared with published values for 30 pairs. The 6 pairs of solid elements, whose values rest on estimated surface energies, were 0.27 J/m² off (root mean square), but the 24 of a metal on a carbide, nitride or boride, mostly measured as liquid drops and then raised by 28% (the median by which the solid metals' calculated surface energies exceed their liquids' measured surface tensions), were 1.3 J/m² too high on average, and their differences hardly beat predicting none (1.15 against 1.26 J/m²). The work functions of 41 faces, nearly all of elements, were 0.31 eV off, and 0.11 eV too low on average. Works between other compounds, and the distance, are unchecked. About a fifth of the library was added after this comparison: most of its magnets, ordered alloys and semimetals, every crystal of over 24 atoms, and those with Pr, Nd or a noble gas.", "properties": {"work of separation": {"bar": "missed, with an error in a change of 1.18 J/m², against a bar of 0.45 and 1.44 for predicting no change", "least_change_taken_as_resolved": "1.45 J/m²"}, "contact potential": {"bar": "missed, with an error in a change of 0.41 eV, against a bar of 0.30 and 0.82 for predicting no change", "least_change_taken_as_resolved": "0.45 eV"}}}, "no_result": "In the learned potential PET-MAD the two crystals' atoms mix at once, so the search found no abrupt interface."}